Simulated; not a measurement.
{"formula": "Y6Cu5", "space_group": "Immm", "property": "plasma frequency and Fermi velocity", "method": {"name": "r²SCAN", "program": "The DFT code and BoltzTraP2 26.3.1", "known_error": "In our tests on 28 metals, its plasma frequencies missed the measured ones by 13% in the median and were mostly too high, most of all in the magnets Fe and FeSn, at 1.7 and 2.6 times the measured."}, "notes": ["BoltzTraP2 interpolated the bands from 2428 irreducible k-points. The sums over the Fermi surface are at 300 K, without spin–orbit coupling. The plasma frequency is Drude's, unscreened. All electrons are taken to have one mean free path λ, which isn't calculated. Correlations that make electrons heavier are left out."], "values": {"plasma_frequency_eV": 3.28, "rms_fermi_velocity_1e5_m_per_s": 3.72, "resistivity_times_mean_free_path_1e-16_ohm_m2": 18.1, "lowest_plasma_frequency_eV": 2.5, "highest_plasma_frequency_eV": 3.69, "resistivity_times_mean_free_path_along_best_axis_1e-16_ohm_m2": 14.2, "resistivity_times_mean_free_path_along_worst_axis_1e-16_ohm_m2": 30.4}, "structure": {"cell": {"a": 4.855, "b": 6.944, "c": 14.588}, "sites": [["Y", "4g", 0, 0.2481, 0], ["Y", "8l", 0, 0.2497, 0.3351], ["Cu", "2b", 0, 0.5, 0.5], ["Cu", "4i", 0, 0, 0.1703], ["Cu", "4j", 0.5, 0, 0.3263]], "relaxed_in": "r²SCAN", "starting_structure": "a calculated one from the Alexandria database"}, "ground_state": {"method": "r²SCAN", "program": "dft", "energy_above_hull_meV_per_atom": 71, "magnetic_order": "none"}, "notes_on_the_results": {"notes": ["The plasma frequency is 3.69 eV along b, 3.54 along a and 2.50 along c, with a root mean square of 3.28. On their own k-mesh, these sums have 0.67 states per eV and atom at the Fermi level.", "The resistivity times λ is 14.2 × 10⁻¹⁶ Ω m² along b, 15.9 along a and 30.4 along c, with a harmonic mean of 18.1."]}, "run_times": {"this_property": ["r²SCAN single point with band energies, 11 runs (11 atoms, 192 k-points): from 5 s (bands at 65 k-points) to 39 s (bands at 809 k-points) on 16 vCPUs, summing to 3.3 min.", "BoltzTraP2, band interpolation and Boltzmann transport, 5 runs (11 atoms, 7 bands): from 3 s (65 irreducible k-points) to 28 s (2,428 irreducible k-points) on 4 vCPUs (Intel Xeon), summing to 44 s.", "Together these used 56 vCPU-minutes."]}}